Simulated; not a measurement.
{"formula": "K2Na2Sb2F10·3H2O", "space_group": "Cmcm", "property": "electric field gradients and quadrupole couplings", "method": {"name": "r²SCAN", "program": "dft", "known_error": "In our tests on 74 crystals, 83 quadrupole couplings of various elements lay typically 10% from the measured ones, and within 25% four times in five, though small ones can be far off."}, "notes": ["The gradients are for atoms at rest. Vzz is the tensor's principal value of largest size. A coupling is the size of eQVzz/h, for the isotope's tabulated quadrupole moment Q (Stone, IAEA, INDC(NDS)-0833, 2021). A site's number counts its element's sites in the structure's order.", "Spin–orbit coupling is left out, which can move the gradients at and beside Sb. In our tests it moved some heavy elements' by next to nothing, and Bi's in Bi₂Se₃ by over half.", "Our tests had no ²H. Where water or a CH₃, NH₃ or NH₄ group turns, a measured coupling is an average, and can be far smaller.", "The remaining notes are on the crystal's structure and ground state.", "The gap in r²SCAN is typically 20 to 30% too narrow, by our tests."], "caution": "Some of these results are doubtful; see the notes after them.", "values": {"sites": {"K": {"Vzz_1e21_V_per_m2": 0.44, "asymmetry": 0.53, "isotope": "39K", "quadrupole_coupling_size_MHz": 0.645, "highest_NQR_line_MHz": 0.338}, "Na": {"Vzz_1e21_V_per_m2": -0.33, "asymmetry": 0.93, "isotope": "23Na", "quadrupole_coupling_size_MHz": 0.822, "highest_NQR_line_MHz": 0.466}, "Sb": {"Vzz_1e21_V_per_m2": -27.7, "asymmetry": 0.16, "Vzz_axis": "along c (towards a neighbouring F)", "isotope": "121Sb", "quadrupole_coupling_size_MHz": 364, "highest_NQR_line_MHz": 109}, "O1": {"Vzz_1e21_V_per_m2": -12.8, "asymmetry": 0.91, "isotope": "17O", "quadrupole_coupling_size_MHz": 7.94, "highest_NQR_line_MHz": 2.13}, "O2": {"Vzz_1e21_V_per_m2": -15.3, "asymmetry": 0.75, "isotope": "17O", "quadrupole_coupling_size_MHz": 9.49, "highest_NQR_line_MHz": 2.62}, "H1": {"Vzz_1e21_V_per_m2": 3.45, "asymmetry": 0.09, "isotope": "2H", "quadrupole_coupling_size_MHz": 0.239, "highest_NQR_line_MHz": 0.185}, "H2": {"Vzz_1e21_V_per_m2": 4.01, "asymmetry": 0.12, "isotope": "2H", "quadrupole_coupling_size_MHz": 0.277, "highest_NQR_line_MHz": 0.217}, "F1": {"Vzz_1e21_V_per_m2": 6.01, "asymmetry": 0.26}, "F2": {"Vzz_1e21_V_per_m2": 12.5, "asymmetry": 0.11}, "F3": {"Vzz_1e21_V_per_m2": 8.77, "asymmetry": 0.15}, "F4": {"Vzz_1e21_V_per_m2": 8.39, "asymmetry": 0.27}}}, "structure": {"cell": {"a": 8.488, "b": 8.591, "c": 17.303}, "sites": [["K", "8e", 0.2379, 0, 0], ["Na", "8f", 0, 0.2598, 0.1164], ["Sb", "8f", 0, 0.259, 0.6319], ["O", "4c", 0, 0.3223, 0.25], ["O", "8g", 0.2376, 0.0152, 0.25], ["H", "8g", 0.0923, 0.3907, 0.25], ["H", "16h", 0.169, 0.0268, 0.2056], ["F", "8f", 0, 0.0055, 0.6282], ["F", "8f", 0, 0.2149, 0.5185], ["F", "8f", 0, 0.4826, 0.5893], ["F", "16h", 0.2384, 0.2527, 0.6033]], "relaxed_in": "r²SCAN", "starting_structure": "a measured one from the Crystallography Open Database"}, "ground_state": {"method": "r²SCAN", "program": "dft", "energy_above_hull_meV_per_atom": 0, "magnetic_order": "none"}, "notes_on_the_results": {"notes": ["By Löwdin's projections, Sb's p orbital along the axis of Vzz holds 0.70 electrons, and the two across it 0.44 each on average. These counts move charge from anions to cations, so they compare only between sites with like neighbours, and to about 0.03 electron. In our tests such counts followed large changes of a gradient, but not always those of about 10%.", "Where the asymmetry is near 1, Vzz's sign and axis say little.", "The remaining notes are on the crystal's structure and ground state.", "The crystal's relaxation began in space group P2_1/m with 50 atoms in the primitive cell, and ended within 0.03 Å of the higher symmetry of space group Cmcm."]}, "run_times": {"this_property": ["r²SCAN single point with electric field gradients (50 atoms, 72 k-points): 19 s on 16 vCPUs (AMD EPYC).", "r²SCAN single point (50 atoms, 72 k-points): 39 s on 16 vCPUs (AMD EPYC).", "Together these used 15 vCPU-minutes."]}}